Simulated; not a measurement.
{"material": "amorphous TeO₂", "defect": "Ti in place of Te", "method": "These results are calculated by density functional theory, in the hybrid HSE06 unless a key names another functional. The film is modelled by 6 periodic cells, with no surface, which were chosen from 8 for a low energy and a wide gap. First the learned potential PET-MAD-S 1.6 quenched them from the melt at about 50 K/ps, with springs to keep hot anions from pairing. r²SCAN then aged each by keeping whichever of over 100 local disturbances lowered it, and r²SCAN+rVV10 relaxed it to zero stress. Plain r²SCAN then relaxed its atoms once more. Each site is a random Te atom of a cell. The film only relaxes about the defect, and isn't melted or annealed with it, so an impurity that was there during growth may be bonded otherwise. Our plane-wave PAW DFT code relaxed each charge at fixed volume and spin, first in r²SCAN (500 eV) from distorted starts and from the neighbouring charges' structures, and then in HSE06 (450 eV) from the best of those, at Γ. Spin–orbit coupling and zero-point motion are left out. Charged cells have Kumagai and Oba's correction, and vertical levels that of Gake et al., both in our own code, with the film's dielectric constants from perturbation theory in r²SCAN, at Γ in one to three of its cells.", "known_error": "In our tests, mostly on vacancies, H and main-group guests in oxides and nitrides, a site's thermodynamic level in HSE06 moved by 0.05 eV in VASP at the same structures (root mean square), by 0.2 in a cell four times as large, and by 0.2 with 60% more starts, which moved a mean of six sites by 0.1. Most hardly moved, and a few by 1 eV or more. Those starts moved HSE06's vertical levels by 0.4 eV, and formation energies in both HSE06 and r²SCAN by 0.2, apart from two sites in Si₃N₄. Where we compared them, HSE06's gaps of such cells lay from about 1.5 eV under measured ones (SiO₂ and AlN) to about 1 over (Nb₂O₅), so whether a level near an edge is in a real film's gap isn't settled.", "check_against_measurements": "In HSE06, eleven vertical levels in amorphous oxides were 0.9 eV from measured absorption, photoemission and detrapping energies (root mean square), which misses our bar of 0.6, though an absorption also has the attraction that these leave out. The error in a change was 1.2 eV, against 2.1 for predicting none. HSE06's thermodynamic levels in two silicate glasses failed against redox potentials in melts: under 80% of pairs were in order, and changes were worse than predicting none. A melt compensates each charge and these cells don't, and the errors follow the defect's charge, by about 1 eV for each unit.", "definitions": "A level is the Fermi level at which two relaxed charges are equal in energy, whatever barrier lies between them. A vertical level keeps the atoms of its first charge, and has no attraction between electron and hole. Each method's edges are its own highest filled and lowest empty levels of the same cell with nothing added. They can be tail states, and they and the film's own traps can lie on the miscoordinated atoms that a fast quench leaves. U is the level at which a charge gains an electron less that at which it loses one. It is given only at sites where every carrier is on or beside the defect, and the spin on the Ti changes in both steps with no bond between anions made or broken, so its mean needn't be the difference of the mean levels. A carrier counts as spread if under about half of it lies in a sphere of 15 atoms' volume. So small a cell can't hold a shallow, hydrogen-like state. A state with no unpaired electron is spin-restricted. Each method has its own state of each charge, which is the lowest that it found, except that one with a spread carrier has to be 0.7 eV lower to count, and one with a carrier trapped elsewhere 0.5 eV. Charges that weren't tried can be lower, as the film itself can trap further carriers. A bond is any contact within 0.45 Å of the covalent radii's sum that no third atom bridges at over 80°. Formation energies have the Fermi level at the method's own valence edge, and exchange atoms with ω-Ti and trigonal Te. They leave out what the glass itself gained, where undoing the defect shows a gain. If the Ti held all the change, its formal valence would be the charge plus 4.", "charges_tried": ["+1", "0", "−1", "−2"], "sites": 6, "levels": [{"charges": "+1/0", "above_valence_edge_in_hse06_ev": {"mean": 0.72, "standard_deviation": 0.17, "sites": 6}, "below_conduction_edge_in_hse06_ev": {"mean": 3.2, "standard_deviation": 0.13, "sites": 6}, "above_valence_edge_by_site_in_hse06_ev": [0.99, 0.52, 0.82, 0.63, 0.6, 0.76], "above_valence_edge_in_r2scan_ev": {"mean": 0.34, "standard_deviation": 0.19, "sites": 6}, "notes_on_hse06": ["At all 6 sites a carrier lies mainly on the film's atoms beyond the defect's first neighbours at charge +1, in a trap that the film has anyway or that the defect made."]}, {"charges": "0/−1", "above_valence_edge_in_hse06_ev": {"mean": 2.98, "standard_deviation": 0.17, "sites": 6}, "below_conduction_edge_in_hse06_ev": {"mean": 0.94, "standard_deviation": 0.17, "sites": 6}, "above_valence_edge_by_site_in_hse06_ev": [3.04, 2.65, 3.06, 2.97, 2.99, 3.16], "above_valence_edge_where_all_carriers_are_on_or_beside_the_defect_in_hse06_ev": {"mean": 3.04, "standard_deviation": 0.09, "sites": 4}, "above_valence_edge_in_r2scan_ev": {"mean": 2.49, "standard_deviation": 0.3, "sites": 6}, "notes_on_hse06": ["At 2 of the 6 sites a carrier lies mainly on the film's atoms beyond the defect's first neighbours at charge −1, in a trap that the film has anyway or that the defect made."]}, {"charges": "−1/−2", "above_valence_edge_in_hse06_ev": {"mean": 2.29, "standard_deviation": 0.32, "sites": 6}, "below_conduction_edge_in_hse06_ev": {"mean": 1.63, "standard_deviation": 0.3, "sites": 6}, "above_valence_edge_by_site_in_hse06_ev": [2.39, 2.14, 2.89, 2.08, 2.25, 2.01], "above_valence_edge_where_all_carriers_are_on_or_beside_the_defect_in_hse06_ev": {"mean": 2.49, "standard_deviation": 0.57, "sites": 2}, "above_valence_edge_in_r2scan_ev": {"mean": 1.74, "standard_deviation": 0.27, "sites": 6}, "notes_on_hse06": ["At 2 of the 6 sites a carrier lies mainly on the film's atoms beyond the defect's first neighbours at charge −1 and −2, in a trap that the film has anyway or that the defect made.", "At 2 of the 6 sites a carrier lies mainly on the film's atoms beyond the defect's first neighbours at charge −2, in a trap that the film has anyway or that the defect made."]}, {"charges": "0/−2", "above_valence_edge_in_hse06_ev": {"mean": 2.64, "standard_deviation": 0.2, "sites": 6}, "below_conduction_edge_in_hse06_ev": {"mean": 1.29, "standard_deviation": 0.18, "sites": 6}, "above_valence_edge_by_site_in_hse06_ev": [2.71, 2.4, 2.97, 2.53, 2.62, 2.58], "above_valence_edge_where_all_carriers_are_on_or_beside_the_defect_in_hse06_ev": {"mean": 2.75, "standard_deviation": 0.32, "sites": 2}, "above_valence_edge_in_r2scan_ev": {"mean": 2.12, "standard_deviation": 0.19, "sites": 6}, "notes_on_hse06": ["At 4 of the 6 sites a carrier lies mainly on the film's atoms beyond the defect's first neighbours at charge −2, in a trap that the film has anyway or that the defect made."]}], "vertical_levels": [{"from_charge": "−1", "to_charge": "0", "above_valence_edge_in_hse06_ev": {"mean": 1.67, "standard_deviation": 0.16, "sites": 4}, "below_conduction_edge_in_hse06_ev": {"mean": 2.23, "standard_deviation": 0.17, "sites": 4}, "above_valence_edge_by_site_in_hse06_ev": [null, null, 1.59, 1.52, 1.71, 1.88], "notes_on_hse06": ["At 2 of the 6 sites there is no value, as a carrier lay away from the defect, the orbital nearest the gap wasn't the defect's, the changed state wasn't found on it, or a calculation failed. The mean leaves such sites out."]}, {"from_charge": "−2", "to_charge": "−1", "above_valence_edge_in_hse06_ev": {"mean": 0.76, "standard_deviation": 0.28, "sites": 2}, "below_conduction_edge_in_hse06_ev": {"mean": 3.17, "standard_deviation": 0.26, "sites": 2}, "above_valence_edge_by_site_in_hse06_ev": [null, null, 0.96, 0.56, null, null], "notes_on_hse06": ["At 4 of the 6 sites there is no value, as a carrier lay away from the defect, the orbital nearest the gap wasn't the defect's, the changed state wasn't found on it, or a calculation failed. The mean leaves such sites out."]}], "u_by_charge_in_hse06_ev": {"−1": {"mean": -0.53, "standard_deviation": 0.5, "sites": 2}}, "states_in_hse06": [{"charge": "+1", "sites_by_where_its_carriers_lie": {"some trapped elsewhere in the film": 6}, "sites_where_it_is_the_lowest_of_the_charges_tried_somewhere_in_the_gap": 6, "sites_by_unpaired_electrons": {"1": 6}, "sites_by_element_with_most_spin": {"Te": 5, "O": 1}, "spin_on_the_added_Ti_where_the_state_has_unpaired_electrons": {"mean": 0.0, "standard_deviation": 0.0, "sites": 6}, "bonds_of_the_added_Ti": {"O": {"mean_number": 5.2, "mean_length_angstrom": 1.94}}, "formation_energy_in_r2scan_ev": {"mean": -6.76, "standard_deviation": 0.44, "sites": 6}}, {"charge": "0", "sites_where_it_is_the_lowest_of_the_charges_tried_somewhere_in_the_gap": 6, "sites_by_unpaired_electrons": {"0": 6}, "bonds_of_the_added_Ti": {"O": {"mean_number": 5.2, "mean_length_angstrom": 1.94}}, "formation_energy_in_r2scan_ev": {"mean": -6.43, "standard_deviation": 0.28, "sites": 6}}, {"charge": "−1", "sites_by_where_its_carriers_lie": {"on or beside the defect": 4, "some trapped elsewhere in the film": 2}, "sites_where_it_is_the_lowest_of_the_charges_tried_somewhere_in_the_gap": 0, "sites_by_unpaired_electrons": {"1": 6}, "sites_by_element_with_most_spin": {"Ti": 4, "Te": 2}, "the_guests_spin_and_bonds_are_of": "the 4 of these sites with no carrier elsewhere", "spin_on_the_added_Ti_where_the_state_has_unpaired_electrons": {"mean": 0.9, "standard_deviation": 0.02, "sites": 4}, "bonds_of_the_added_Ti": {"O": {"mean_number": 5.2, "mean_length_angstrom": 2.05}}, "formation_energy_in_r2scan_ev": {"mean": -3.94, "standard_deviation": 0.43, "sites": 6}}, {"charge": "−2", "sites_by_where_its_carriers_lie": {"some trapped elsewhere in the film": 4, "on or beside the defect": 2}, "sites_where_it_is_the_lowest_of_the_charges_tried_somewhere_in_the_gap": 6, "sites_by_unpaired_electrons": {"0": 6}, "the_guests_spin_and_bonds_are_of": "the 2 of these sites with no carrier elsewhere", "bonds_of_the_added_Ti": {"O": {"mean_number": 5.0, "mean_length_angstrom": 1.97}, "Te": {"mean_number": 1.0, "mean_length_angstrom": 2.9}}, "formation_energy_in_r2scan_ev": {"mean": -2.2, "standard_deviation": 0.35, "sites": 6}}], "film": {"cells": 6, "atoms_in_a_cell": {"O": 68, "Te": 34}, "atoms_of_all_its_cells_by_number_of_bonds_in_r2scan": {"O": {"1": 22, "2": 363, "3": 23}, "Te": {"3": 36, "4": 129, "5": 39}}, "density_in_r2scan_rvv10_g_per_cm3": 5.56, "static_dielectric_constant_in_r2scan": 26.13, "electronic_dielectric_constant_in_r2scan": 4.64, "gap_in_hse06_ev": 3.92, "gap_in_r2scan_ev": 3.1, "cells_found_to_trap_one_hole_stably_with_nothing_added_in_hse06": "6 of 6", "level_of_that_hole_above_valence_edge_in_hse06_ev": {"mean": 0.71, "standard_deviation": 0.07, "sites": 6}, "cells_found_to_trap_one_electron_stably_with_nothing_added_in_hse06": "6 of 6", "level_of_that_electron_above_valence_edge_in_hse06_ev": {"mean": 3.03, "standard_deviation": 0.13, "sites": 6}}, "run_times": ["a batch of r²SCAN relaxations in our DFT code, 185 runs (102 atoms): 14 to 663 s each on 16 vCPUs (AMD EPYC, Intel Xeon).", "a batch of HSE06 relaxations in our DFT code, 42 runs (102 atoms): 67 to 1,164 s each on 16 vCPUs (AMD EPYC).", "a batch of HSE06 single points in our DFT code, 4 runs (102 atoms): 45 to 158 s each on 16 vCPUs (AMD EPYC)."]}